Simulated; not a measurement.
{"formula": "NiPt3", "space_group": "P4/mmm", "property": "dilute substitutional solute", "of": {"solute": "Sn"}, "method": {"name": "r²SCAN supercell, relaxed in a fixed cell and corrected for its strain", "program": "dft", "known_error": "In pure non-magnetic metals, plain r²SCAN missed 22 measured heats of solution by 0.13 eV on average and up to 0.5, 32 changes of volume by 0.6 Å³ and up to 3.8, with transition metals' the worst, and 18 bindings with a vacancy by 0.07 eV and up to 0.2, and all three heats at saturation were 0.3 to 0.7 eV too high; no compound was checked; no magnet was checked in this functional."}, "notes": ["One atom of Sn took the place of one of Pt or Ni in a ferromagnetic supercell of 48 atoms that repeats every 9.3 Å, and the atoms were relaxed in the fixed cell. Each of three unlike sites was calculated.", "An element's sites are numbered in the order in which the structure lists them.", "The values leave out spin–orbit coupling.", "The remaining notes are on the crystal's structure and ground state.", "r²SCAN can give a metal moments that are too large, or that the real one lacks, and can choose the wrong order."], "values": {"replaces": "Pt", "site": ["Pt", "1b", 0, 0, 0.5], "heat_of_solution_from_its_element_eV": -1.0, "chemical_potential_of_the_replaced_atom_for_that_heat_from_its_element_eV": -0.03, "heat_of_solution_at_saturation_eV": 0.48, "change_of_volume_Å3_per_solute_atom": 4.1}, "structure": {"cell": {"a": 2.744, "c": 7.564}, "sites": [["Ni", "1a", 0, 0, 0], ["Pt", "1b", 0, 0, 0.5], ["Pt", "2h", 0.5, 0.5, 0.2284]], "relaxed_in": "r²SCAN", "starting_structure": "a calculated one from the Alexandria database"}, "ground_state": {"method": "r²SCAN", "program": "dft", "energy_above_hull_meV_per_atom": 3, "magnetic_order": "ferromagnetic"}, "notes_on_the_results": {"notes": ["Its heat of solution on Pt1 is −1.00 eV, counted from grey Sn (space group Fd-3m), so dissolving it gives off heat. That is for the growth of the host that favours the solute most, with a chemical potential, counted from the element at 0 K, of −0.03 eV for Pt, in equilibrium with solid NiPt₂ from Alexandria and solid Ni₂Pt₇ from Alexandria. The heat would be −0.88 eV on Ni and −0.77 eV on Pt2, in the growth that favours each. At saturation the heat on Pt1 is 0.48 eV, with chemical potentials, counted from the elements at 0 K, of −1.48 eV for Sn and −0.03 eV for Pt, in equilibrium with solid NiPt₂ from Alexandria, solid Ni₂Pt₇ from Alexandria and solid Pt₃Sn from the Materials Project. That heat depends on how stable solid NiPt₂ and solid Ni₂Pt₇ really are, for which only a predicted structure was used. The higher the heat at saturation, the less dissolves. r²SCAN puts grey tin about 0.1 eV too low beside the metal, which raises a heat that is counted from it.", "With the Sn on Pt1, relaxing moves the nearest atoms: 12 Pt by 0.02 Å outwards on average. The Sn stays on the site, and as nearest neighbours has 12 Pt at 2.75 to 2.85 Å. By the cell's stress and the host's bulk modulus, each atom of Sn would swell the crystal by 4.1 Å³, or 29% of a mean atom's volume. For the fixed cell's strain, 0.01 eV has been taken off its energy there. The Sn has next to no moment. It changes the crystal's net moment by −1.38 μB.", "On Ni the Sn would change the volume by +8.6 Å³, and has 8 Pt at 2.67 Å and 4 Ni at 2.80 Å. On Pt2 it would change the volume by +4.1 Å³, and has 4 Ni at 2.70 Å and 8 Pt at 2.74 to 2.77 Å.", "No site between the atoms was calculated. Each cell was relaxed again after the Sn had been pushed 0.3 Å off its place, so that no symmetry could hold it. That gained no more than 0.02 eV. A lower form may still have been missed. Zero-point motion and the entropy of vibrations are left out."]}, "run_times": {"this_property": ["Choice of a supercell: 3 s on 16 vCPUs (AMD EPYC).", "r²SCAN single point (4 atoms, 2,592 k-points, spin-polarised): 53 s on 4 vCPUs (AMD EPYC).", "r²SCAN single point, 2 runs (4 atoms, 2,592 k-points, spin-polarised): 48 to 60 s each on 4 vCPUs (AMD EPYC).", "r²SCAN single point, 3 runs (48 atoms, 6×6×6 k-mesh, spin-polarised): 4.2 to 7.4 min each on 16 vCPUs (AMD EPYC), summing to 16 min.", "r²SCAN relaxation in a fixed cell, 9 runs (48 atoms, 24 k-points, spin-polarised): from 52 s (4 steps) to 2.9 min (5 steps) on 16 vCPUs (AMD EPYC), summing to 15 min.", "Together these used 8.4 vCPU-hours.", "Its runs, timed or not, include those on the perfect crystal, but not any shared ones behind its elements' energies and its competing phases."]}}